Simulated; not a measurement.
{"formula": "Ti6IrBi", "space_group": "Pm-3", "property": "magnetic moments under pressure", "method": {"name": "r²SCAN, from cells of slightly less and more volume with the shape and atoms relaxed, at 0 K", "program": "dft", "known_error": "In our tests of r²SCAN on three strongly magnetic metals, the net moment's fall with pressure was within 12% of the measured one in two of them, but three times too small in YFe₂, and in 29 crystals whose d ln m/d ln V was 1 or more, another meta-GGA found no magnetic order in half, and typically differed by a factor of two in the rest."}, "notes": ["The values leave out spin–orbit coupling."], "caution": "The crystal's structure or ground state is in some doubt; see the notes after the results.", "values": {"log_moment_slope_with_log_volume": 9.12, "hydrostatic_bulk_modulus_GPa": 140}, "structure": {"cell": {"a": 5.136}, "sites": [["Ti", "6f", 0.2341, 0, 0.5], ["Ir", "1a", 0, 0, 0], ["Bi", "1b", 0.5, 0.5, 0.5]], "relaxed_in": "r²SCAN", "starting_structure": "a calculated one from the Open Quantum Materials Database"}, "ground_state": {"method": "r²SCAN", "program": "dft", "energy_above_hull_meV_per_atom": 28, "magnetic_order": "antiferromagnetic", "kind_of_order_is_decided_in_this_method": false}, "notes_on_the_results": {"notes": ["With 2% less and more volume (steps of 0.02 in ln V), and the shape and atoms relaxed, in the same magnetic order, the pressure changes by +2.91 and −2.69 GPa, which is a bulk modulus of 140 GPa.", "The integral of the spin density's size, which is 0.12 μB per atom, changes by −19.06% when squeezed and by +17.41% when stretched, so d ln m/d ln V is 9.12.", "The remaining notes are on the crystal's structure and ground state.", "The magnetic order is undecided, since the lowest states are too close to rank with confidence. Only some starts reach its moments, and DFT often gives such a metal moments that the real one lacks, so this one's may not be real."]}, "run_times": {"this_property": ["r²SCAN relaxation in a fixed cell, 6 runs (16 atoms, 320 k-points, spin-polarised): from 42 s to 2.0 min (both of those: 3 steps) on 16 vCPUs, summing to 8.4 min."]}}